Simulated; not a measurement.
{"formula": "La3Al2CrO9", "space_group": "P-3m1", "property": "refractive index and optical absorption", "method": {"name": "r²SCAN+U by independent particles, moved to HSE06's gap, without excitons, local fields, phonons or spin–orbit coupling", "program": "dft", "known_error": "We have no test on magnets, and in our tests on 54 other crystals with direct gaps over 1.2 eV, it missed the refractive index measured below the gap by 3% on average."}, "notes": ["In a magnet one shift for all transitions is crude, and those within an ion's own shell, which colour many such crystals, are missing. r²SCAN+U misplaces the f levels of La, so the transitions from or to them are unreliable.", "The onsets share the error of HSE06's gap. In our tests on 44 magnetic insulators of 3d metals, HSE06 missed the measured gap, mostly an edge of absorption, by 0.7 eV on average, and was usually too wide.", "The remaining notes are on the crystal's structure and ground state.", "In our tests on oxides, the gap in r²SCAN with a U missed measured ones by 0.5 eV on average, and was about as often too wide as too narrow.", "r²SCAN+U can choose the wrong magnetic order, or give one to a crystal that really has none."], "caution": "Some of these results are doubtful; see the notes after them.", "structure": {"cell": {"a": 5.396, "c": 6.615}, "sites": [["La", "1a", 0, 0, 0], ["La", "2d", "1/3", "2/3", 0.3344], ["Al", "2d", "1/3", "2/3", 0.8379], ["Cr", "1b", 0, 0, 0.5], ["O", "3e", 0.5, 0, 0], ["O", "6i", 0.1699, 0.8301, 0.6714]], "relaxed_in": "r²SCAN+U (U = 1 eV on Cr)", "starting_structure": "a calculated one from the Alexandria database"}, "values": {"refractive_index_at_long_wavelengths": 2.1, "electronic_permittivity": 4.4, "refractive_index_at_589_nm": 2.14, "birefringence_at_long_wavelengths": 0.001, "birefringence_at_589_nm": 0.002, "abbe_number": 38, "onset_of_direct_absorption_at_1_per_μm_eV": 4.59, "onset_above_band_gap_eV": 0.62, "onset_of_direct_absorption_at_10_per_μm_eV": 4.98, "direct_absorption_at_589_nm_per_μm": 0, "efficiency_of_an_ideal_solar_cell_0.5_μm_thick_by_direct_absorption_percent": 0.0}, "ground_state": {"method": "r²SCAN+U", "program": "dft", "energy_above_hull_meV_per_atom": 16, "magnetic_order": "antiferromagnetic"}, "notes_on_the_results": {"notes": ["Every transition is moved up by 1.07 eV, which makes the least direct gap 4.17 eV, as in HSE06. The band gap in HSE06 is 3.97 eV, and without phonons nothing is absorbed between the two.", "The transition across r²SCAN+U's least direct gap is forbidden or nearly so: its Kane energy 2|p|²/m is under 0.01 eV. The first transition at that point whose mean Kane energy is 1 eV or more lies 2.31 eV higher.", "Direct absorption that is under 1 per μm, but can still matter in a thick piece, begins at the least direct gap of 4.17 eV.", "The polarisations' onsets lie close together: their spread, from where one reaches 1 per μm to where all do, is 0.05 eV.", "Up to 11 eV, the mean ε₂, smoothed, has peaks of 0.77 at 5.0 eV, 6.7 at 6.9 eV and 6.8 at 8.8 eV.", "The order of its spins splits polarisations that the given structure makes alike, so the spread of the onsets is unsure, and the birefringence may owe something to that order."]}, "run_times": {"this_property": ["HSE06 single point with band energies (30 atoms, 30 k-points, bands at 5 k-points, spin-polarised): 89 s on 16 vCPUs (AMD EPYC).", "r²SCAN+U single point with independent-particle optics, 2 runs (30 atoms, 144 k-points, spin-polarised): 40 s (1 k-point for the optics, 126 empty bands) and 36 min (160 empty bands) on 16 vCPUs (AMD EPYC).", "Together these used 10 vCPU-hours."]}}